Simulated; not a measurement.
{"formula": "NaFeF4", "space_group": "P2_1/c", "property": "magnetic ground state among collinear orders", "method": {"name": "r²SCAN+U (U = 2.5 eV on Fe)", "program": "dft", "known_error": "On oxides and halides with a U in our tests, it told rightly whether a magnet has a net moment or is an antiferromagnet in 158 of 184, missed measured ordered moments by 0.3 μB on average, and gave an order to 10 of 11 that really have none. Its competing phases and elements may have used any of our builds. Put on one zero, their energies agreed within 0.13 meV per atom in nine of ten, but about one magnetic run in fifty ended in another state."}, "notes": ["The moments are spins alone, and a site's is that within a sphere whose radius is about 0.4 of its atom's shortest bond.", "A label such as F1 counts that element's sites, in the structure's order.", "In our tests on five chlorides and bromides, the gap in r²SCAN with a U was up to 1.5 eV too narrow. We have tested no fluoride, whose gap may be several eV too narrow."], "caution": "Some of these results are doubtful; see the notes after them.", "structure": {"cell": {"a": 7.851, "b": 5.309, "c": 7.512, "beta": 101.17}, "sites": [["Na", "4e", 0.1368, 0.2181, 0.3887], ["Fe", "4e", 0.3276, 0.7411, 0.1993], ["F", "4e", 0.1263, 0.538, 0.1857], ["F", "4e", 0.1872, 0.0217, 0.124], ["F", "4e", 0.3323, 0.6408, 0.9494], ["F", "4e", 0.4595, 0.0625, 0.7949]], "relaxed_in": "r²SCAN+U (U = 2.5 eV on Fe)", "starting_structure": "a measured one from the Crystallography Open Database"}, "values": {"magnetic_order": "antiferromagnetic", "kind_of_order_is_decided_in_this_method": true, "net_moment_μB_per_formula_unit": 0.0, "site_moments_μB": {"Fe": [4.02, -4.02], "F1": [0.11, -0.11], "F2": [0.13, -0.13]}, "list_of_orders": [{"order": "spins opposed in all of the Fe–Fe pairs at 3.75 Å, none at 5.95 Å and all at 6.00 Å", "energy_meV_per_magnetic_atom": -64}, {"order": "the ground state's order (spins opposed in all of the Fe–Fe pairs at 3.75 Å, all at 5.95 Å and none at 6.00 Å)", "energy_meV_per_magnetic_atom": -64}, {"order": "spins opposed in half of the Fe–Fe pairs at 3.75 Å, none at 5.95 Å and all at 6.00 Å", "energy_meV_per_magnetic_atom": -35}, {"order": "spins opposed in half of the Fe–Fe pairs at 3.75 Å, all at 5.95 Å and none at 6.00 Å", "energy_meV_per_magnetic_atom": -35}, {"order": "parallel spins", "energy_meV_per_magnetic_atom": 0}]}, "ground_state": {"method": "r²SCAN+U", "program": "dft", "energy_above_hull_meV_per_atom": 0}, "notes_on_the_results": {"notes": ["By their coarse meshes of k-points, the list's energies can be several meV off.", "In a separate calculation of its elastic constants at 0 K, a strain lowered the structure's energy, so it came out mechanically unstable. These values are for it undistorted.", "Spins are opposed in all of the Fe–Fe pairs at 3.76 Å and in none at 5.10 Å. The spins form alternating (101) layers, 2.4 Å apart. The pairs that F bridges at over 140° are Fe–F–Fe at 3.76 Å (146°), all opposed.", "This is the lowest state found from 14 collinear starts. The list's distances and energies, per Fe, are from rougher runs with fewer k-points, on the structure relaxed from parallel spins. With the two compared states relaxed and with the full k-points, this state lies 68 meV per Fe below parallel spins. The list leaves out further states, from −33 up."]}}